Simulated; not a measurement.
{"formula": "HoFeO3", "space_group": "Pnma", "property": "the electronic and static permittivities, Born charges and optical vibrations at Γ", "method": {"name": "the dielectric response, starting from the crystal as relaxed in r²SCAN0", "program": "our DFT code", "run_in": "r²SCAN, with HSE06's ε∞", "as_run": ["A magnet's response isn't set up here in r²SCAN0, so the crystal was relaxed again in r²SCAN. Its cell is then 1.0% larger, and its gap on the k-mesh is 1.70 eV."], "in_general": "Perturbation theory gives the electronic permittivity and, except in most magnets, the Born charges. Where it can't take the ground state's functional, another stands in. Harmonic vibrations give the ions' part. Against measurements, r²SCAN's electronic permittivity was typically 5% off (HSE06's 2%), at worst 31% high or 66% low, and the top frequency 3%. Across 120 crystals, r²SCAN's static permittivity was typically 4% off below 20, and 21% above. Our DFT code gives the electrons' response and force constants. A repeat uses VASP. Our own scripts take slopes where runs give only forces or Berry phases, impose symmetry and sum rules, find the modes, and apply Gonze and Lee's formulas.", "caveats": ["Our DFT code calculated the vibrations at Γ and the Born charges in r²SCAN, from the forces and the Berry phases with atoms moved, for the relaxed crystal, in its magnetic order. Perturbation theory here doesn't take that functional with spin, so the electronic permittivity is HSE06's, on the same structure. In our tests HSE06's electronic permittivity was 5% below the measured one in MnO, and 7 to 25% below PBEsol+U's in four oxides.", "Our PAW files hold the 4f electrons of Ho in the core, as those of a trivalent ion, so its 4f moments and levels are left out unless a method treats that shell by name."]}, "notes": ["A magnet's response isn't set up here in r²SCAN0, so the crystal was relaxed again in r²SCAN. Its cell is then 1.0% larger, and its gap on the k-mesh is 1.70 eV.", "Our DFT code calculated the vibrations at Γ and the Born charges in r²SCAN, from the forces and the Berry phases with atoms moved, for the relaxed crystal, in its magnetic order. Perturbation theory here doesn't take that functional with spin, so the electronic permittivity is HSE06's, on the same structure. In our tests HSE06's electronic permittivity was 5% below the measured one in MnO, and 7 to 25% below PBEsol+U's in four oxides."], "structure": {"cell": {"a": 5.547, "b": 7.554, "c": 5.227}, "sites": [["Ho", "4c", 0.0695, 0.25, 0.4805], ["Fe", "4a", 0, 0, 0], ["O", "4c", 0.4586, 0.25, 0.614], ["O", "8d", 0.1952, 0.5586, 0.6925]], "relaxed_in": "r²SCAN0", "starting_structure": "a measured one from the Crystallography Open Database"}, "values": {"electronic_permittivity": "4.97 (in HSE06, on the structure from r²SCAN)", "static_permittivity": 28.1, "refractive_index": "2.229 (in HSE06, on the structure from r²SCAN)", "birefringence": "0.055 (in HSE06, on the structure from r²SCAN)", "lowest_optical_vibration_at_Γ_in_cm⁻¹": "75 (in r²SCAN)", "highest_vibration_at_Γ_without_the_longitudinal_shift_in_cm⁻¹": "630 (in r²SCAN)", "highest_vibration_at_Γ_with_the_longitudinal_shift_in_cm⁻¹": 687}, "notes_on_the_results": {"notes": ["Electronic permittivity ε∞, with the ions held: 5.09 along a, 4.85 along b and 4.96 along c, with a mean of 4.97. Well below the gap and above the vibrations, the mean gives a refractive index of 2.229, and the birefringence is 0.055.", "Born charges in e, as means over directions: Ho +3.84, Fe +4.31, O1 −2.73 (principal values −3.39, −2.82 and −1.98), O2 −2.71 (principal values −3.55, −2.40 and −2.18).", "Static permittivity, with the ions free and the cell held: 26.9 along a, 29.3 along b and 28.1 along c, with a mean of 28.1. Of the 23.1 that the ions add to the mean, 3.74 comes from the vibration at 237 cm⁻¹ (kinetic energy 65% Fe and 32% O), 3.50 from that at 232 cm⁻¹ (59% O and 36% Fe) and 3.18 from that at 307 cm⁻¹ (53% Fe and 46% O). The lowest vibration that adds 0.1 or more is at 109 cm⁻¹ (78% Ho and 19% Fe), and adds 0.13. The polar vibrations' mean frequency, weighted by what each adds and taken over inverse squares, is 223 cm⁻¹.", "Optical vibrations at Γ, without the longitudinal shift, run from 75 to 630 cm⁻¹, and number 57. The lowest one's kinetic energy is 79% Ho and 12% O, and the highest one's 100% O. With the field that a long polar wave brings, the highest frequency in any direction is 687 cm⁻¹, and that vibration's kinetic energy is 81% O and 15% Fe.", "For comparison, the crystal was relaxed again and calculated wholly in PBEsol, with a U of 3.5 eV on Fe. Its volume there is 0.3% smaller. That gives a mean electronic permittivity of 6.40 and a static one of 26.7, with the lowest vibration at 72 cm⁻¹."]}, "run_times": {"this_calculation": ["Our DFT code, r²SCAN single point (20 atoms, 54 k-points, spin-polarised): 38 s on 4 vCPUs (Intel Xeon).", "Our DFT code, r²SCAN single point (20 atoms, 180 k-points, spin-polarised): 20 s on 16 vCPUs (AMD EPYC).", "Our DFT code, r²SCAN relaxation (20 atoms, 54 k-points, spin-polarised, 6 steps): 46 s on 16 vCPUs (Intel Xeon).", "Our DFT code, r²SCAN single point with band energies, 2 runs (20 atoms, 180 k-points, spin-polarised): 29 s (bands at 102 k-points) and 36 s (bands at 10 k-points) on 16 vCPUs.", "Our DFT code, r²SCAN finite-difference Γ-point phonons with their ground state (20 atoms, 72 k-points, spin-polarised): 14 min on 16 vCPUs (Intel Xeon).", "Our DFT code, r²SCAN single point with Berry-phase polarisation, 18 runs (20 atoms, 144 k-points, spin-polarised): 78 s to 3.5 min each on 16 vCPUs, summing to 38 min.", "Our DFT code, HSE06 single point (20 atoms, 24 k-points, spin-polarised): 87 s on 16 vCPUs (AMD EPYC).", "Our DFT code, HSE06 DFPT permittivity and Born charges with their ground state (20 atoms, 24 k-points, spin-polarised): 5.8 min on 32 vCPUs (AMD EPYC).", "Our DFT code, PBEsol+U single point (20 atoms, 54 k-points, spin-polarised): 24 s on 4 vCPUs (Intel Xeon).", "Our DFT code, PBEsol+U single point (20 atoms, 200 k-points, spin-polarised): 32 s on 16 vCPUs (Intel Xeon).", "Our DFT code, PBEsol+U relaxation (20 atoms, 54 k-points, spin-polarised, 6 steps): 45 s on 16 vCPUs (Intel Xeon).", "Our DFT code, PBEsol+U single point with band energies, 2 runs (20 atoms, 200 k-points, spin-polarised): 18 s (bands at 5 k-points) and 29 s (bands at 101 k-points) on 16 vCPUs (AMD EPYC).", "Our DFT code, PBEsol+U DFPT Γ-point phonons, permittivity and Born charges with their ground state (20 atoms, 72 k-points, 288-point k-mesh for the field's response in a reduced basis, spin-polarised): 23 min on 16 vCPUs (Intel Xeon).", "Together these used 25 vCPU-hours."]}}